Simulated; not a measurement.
{"formula": "K3UI2Br6", "space_group": "C2/m", "property": "relaxed structure and formation energy", "method": {"name": "r²SCAN+U (U = 1 eV on uranium)", "program": "dft", "known_error": "On oxides and halides of Ce and uranium in our tests, it missed measured formation enthalpies by 0.04 eV per atom on average."}, "notes": ["A learned potential took the relaxation's first steps, and DFT finished it. No distortion of lower symmetry was looked for, except any that an order of spins or orbitals brings, so the crystal may be unstable against one.", "The values with spin–orbit coupling rest on a further run, with no atom moved and the spins started along c. All the others leave it out.", "The hull is built from a list of measured and predicted phases of these elements, in the same method. Most of those were relaxed by a learned potential and then loosely by DFT, which in a few left the potential's cell as it was.", "The energies of the metals with a U, and of O₂, F₂ and Cl₂, each have a shift that is fitted to measured formation enthalpies.", "A label such as K1 counts that element's sites, in the structure's order.", "Our list of phases has no other structure of this formula, so none was compared.", "The moments on uranium are the spins alone, without the orbital moment, which opposes the spin and is usually as large or larger. The real moments on uranium, and their order, may be quite different, or they may vanish.", "Uranium has no stable isotope, so this crystal is radioactive.", "Its two gaps alone don't show whether spin–orbit coupling has inverted the bands.", "The formation energy isn't corrected for spin–orbit coupling.", "In our tests on UO₂, CeO₂ and CeF₃, the gap in r²SCAN+U was about 1 to 3 eV too narrow (against the measured gaps in Chen and Kaltsoyannis, J. Phys. Chem. C 126, 11426, 2022; Lukens et al., Chemical Science, 2023; and Itoh et al., Journal of Luminescence, 2009).", "With spin–orbit coupling a gap in r²SCAN+U is usually too narrow, unless the bands are inverted, so it needn't be nearer the real one than the gap without.", "r²SCAN+U can choose the wrong magnetic order, or give one to a crystal that really has none."], "caution": "Some of these results are doubtful; see the notes after them.", "values": {"formation_energy_eV_per_atom": -1.569, "energy_above_hull_meV_per_atom": 96, "band_gap_eV": 0.78, "gap_is_direct": false, "least_direct_gap_eV": 0.8, "density_g_per_cm3": 3.6, "volume_Å3_per_atom": 41.88, "magnetic_order": "ferromagnetic", "kind_of_order_is_decided_in_this_method": false, "net_moment_μB_per_formula_unit": 1.0, "band_gap_with_spin_orbit_eV": 0.51, "dimensions_of_bonding": 3, "is_polar": false, "nearest_neighbours_Å": {"U–Br": 2.7, "K–I": 3.38}, "neighbours": {"K1": "2 I at 3.38 Å and 4 Br at 3.42 Å", "K2": "2 I at 3.43 Å and 4 Br (2 at 3.47 and 2 at 3.49 Å)", "U": "6 Br (2 at 2.70 and 4 at 2.71 Å) [UBr₆ octahedron]", "I": "3 K (1 at 3.38 and 2 at 3.43 Å)", "Br1": "1 U at 2.70 Å and 2 K at 3.49 Å", "Br2": "1 U at 2.71 Å and 2 K at 3.42 and 3.47 Å"}, "lowest_mixture_of_other_formulas": [{"formula": "K2UBr6", "space_group": "P2_1/c", "share_of_atoms": 0.75, "formation_energy_eV_per_atom": -1.836, "structure_is_from": "Alexandria"}, {"formula": "KI3", "space_group": "Pnma", "share_of_atoms": 0.167, "formation_energy_eV_per_atom": -0.872, "structure_is_by_analogy": true}, {"formula": "KI", "space_group": "Fm-3m", "share_of_atoms": 0.083, "formation_energy_eV_per_atom": -1.71, "structure_is_from": "the Materials Project"}], "energy_above_that_mixture_meV_per_atom": 96}, "structure": {"cell": {"a": 17.056, "b": 9.389, "c": 6.277, "beta": 90.21}, "sites": [["K", "2a", 0, 0, 0], ["K", "4f", 0.25, 0.25, 0.5], ["U", "2d", 0, 0.5, 0.5], ["I", "4i", 0.192, 0, 0.1337], ["Br", "4i", 0.3712, 0, 0.7477], ["Br", "8j", 0.0685, 0.2943, 0.7402]], "relaxed_in": "r²SCAN+U (U = 1 eV on uranium)", "before_relaxation": {"source": "a calculated one from the Alexandria database", "space_group": "P-1", "cell": {"a": 6.42, "b": 9.615, "c": 9.852, "alpha": 119.05, "beta": 90.08, "gamma": 90.79}, "sites": [["K", "1a", 0, 0, 0], ["K", "1c", 0, 0.5, 0], ["K", "1f", 0.5, 0, 0.5], ["U", "1g", 0, 0.5, 0.5], ["I", "2i", 0.3457, 0.8143, 0.1233], ["Br", "2i", 0.2311, 0.3623, 0.6314], ["Br", "2i", 0.2424, 0.3751, 0.2454], ["Br", "2i", 0.2425, 0.7664, 0.6368]]}}, "notes_on_the_results": {"notes": ["The lowest orders that were compared lie within 1 meV per magnetic atom of each other, so in this method the crystal would order only below about 10 K, if at all, unless other pairs of spins couple more strongly.", "The crystal's relaxation began in space group P-1 with 12 atoms in the primitive cell, and ended within 0.03 Å of the higher symmetry of space group C2/m.", "The formation energy is relative to bcc K, uranium's fitted energy, solid I₂ and solid Br₂.", "The magnetic order is undecided, since the lowest states are too close to rank with confidence.", "Occupations of the f shells' natural orbitals, out of 1 for each spin, with U = 1 eV on uranium: U, majority 1.00, 0.36, 0.29, 0.26, 0.07 × 3 and minority 0.16, 0.14 × 2, 0.07, 0.06 × 2, 0.00. These 5f orbitals are found without spin–orbit coupling, which would mix them, so the real states are combinations of them.", "The electrons with a U may settle in several states, and this is the lowest that a search found in this cell.", "The band gap is indirect, from Γ to the zone-boundary point k = (0, 0, 0.5). Both edges of the gap belong to the majority spin. The least direct gap within one spin lies at the zone-boundary point k = (1, 0, 0). Here k is in the reciprocal axes of the conventional cell."]}, "run_times": {"relaxation_and_ground_state": ["The learned potential PET-OMat, first guess at the structure, which DFT may not use (12 atoms): 9 s on 4 vCPUs (AMD EPYC).", "r²SCAN+U single point, 13 runs (spin-polarised): from 21 s (12 atoms, 24 k-points) to 2.0 min (24 atoms, 18 k-points, light settings) on 16 vCPUs, summing to 12 min.", "r²SCAN+U single point, 3 runs (12 atoms, light settings): from 49 s (36 k-points) to 58 s (12 k-points, spin-polarised) on 4 vCPUs (Intel Xeon), summing to 2.6 min.", "r²SCAN+U search for the lowest filling of the orbitals, 2 runs (12 atoms, 8 k-points, spin-polarised, light settings): 49 s to 4.2 min each on 4 vCPUs (Intel Xeon).", "r²SCAN+U relaxation, 6 runs (spin-polarised): from 2.4 min (12 atoms, 96 k-points, 2 steps) to 11 min (12 atoms, 45 k-points, 17 steps) on 16 vCPUs (Intel Xeon), summing to 30 min.", "r²SCAN+U single point with band energies, 3 runs (12 atoms, spin-polarised): from 32 s (36 k-points, bands at 15 k-points) to 2.5 min (96 k-points, bands at 170 k-points) on 16 vCPUs (Intel Xeon), summing to 4.5 min.", "r²SCAN+U+SOC single point with band energies, 2 runs (12 atoms, 36 k-points): 4.3 min (bands at 15 k-points) and 21 min (with a search for the band edges over many further k-points) on 16 vCPUs (Intel Xeon).", "Together these used 20 vCPU-hours."]}}